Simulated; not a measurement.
{"material": "amorphous SiO₂/largely crystalline HfO₂ with an oxide layer of 50% Nb and 50% Sn", "family": "dipole layers between amorphous silica and largely crystalline hafnia", "design": {"dopant": "Sn", "codopant": "Nb", "share": 50}, "added_cations_1e14_per_cm2": {"Nb": 3.63, "Sn": 3.63}, "method": "Learned potentials made this structure. NEP89 quenched the two films, and PET-MAD relaxed them, and then, with every mass set to 25 u, melted the middle of the stack at 5000 K, held it at 3200 K for 4.5 ps, cooled it to 1400 K in 9 ps and then to 100 K, and relaxed it. r²SCAN at 500 eV (PAW, Γ point, dipole correction) then relaxed it for up to 12 steps, towards 0.12 eV/Å. Atoms tagged 0 stayed where the potentials put them, and those tagged 2 moved as one body. The undoped stacks' and crystalline oxides' values were calculated beforehand in the DFT code, with the same PAW files. A threshold shift is the vacuum step of a blank, which is the same stack with a layer of HfO₂, less this stack's.", "check_against_measurements": "This method missed its check: for six elements, differences between mean shifts were 0.32 V off, where 0.25 was allowed and predicting no change gives 0.44. That supports a large change's direction, and not its size. The other quantities are unchecked. No measured shift was compared for Nb. No measured shift was compared for Sn.", "limits": "There is no silicon channel, gate metal or fixed charge, and the layer was put at the interface by hand. The potentials have no explicit long-range electrostatics. PET-MAD's energies favour large dipoles more than r²SCAN's do, so it probably exaggerates differences between layers. The slab's free faces can set its gap. The melt's height is fixed by an assumed volume for each oxide, which the added thickness mostly repeats.", "note": "This is one small glass. Its step scatters from glass to glass by 0.6 to 1.2 V, depending on the layer, so only the mean of many is a prediction. A state's shares are as the DFT code divides it among the atoms, and another division would give other shares.", "zero_of_the_shifts": "The blank only adds HfO₂ to HfO₂, which should shift nothing, yet its vacuum step lies 0.26 ± 0.05 V from that of the stack with no layer, for an unknown cause. So the zero of these shifts is unsure by about that much, and those from the blank were mostly more negative than the measured ones. This layer's mean shift is negative from the blank and positive from the stack with no layer, so the calculation doesn't show which way it moves a threshold.", "threshold_shift_of_all_cells_V": {"mean": -0.095, "standard_error": 0.073, "cells": 119, "mean_from_the_stack_with_no_layer": 0.182}, "r2SCAN": {"vacuum_step_hafnia_less_silica_eV": -0.744, "slab_gap_eV": 3.204, "highest_filled_state_shares": {"O": 0.95, "Si": 0.0, "Hf": 0.05, "Nb": 0.0, "Sn": 0.0}, "lowest_empty_state_shares": {"O": 0.52, "Si": 0.03, "Hf": 0.04, "Nb": 0.15, "Sn": 0.25}, "threshold_shift_V": -0.883, "largest_force_left_eV_per_angstrom": 0.545, "dopants": {"Nb": {"effective_coordination_number": 4.72, "oxygen_bond_angstrom": 1.94, "share_of_its_oxygens_on_Si": 0.29, "share_of_its_oxygens_on_Hf": 0.62}, "Sn": {"effective_coordination_number": 4.62, "oxygen_bond_angstrom": 2.019, "share_of_its_oxygens_on_Si": 0.29, "share_of_its_oxygens_on_Hf": 0.53}}, "Si_O_Si_bridges": 41, "oxygens_on_one_Si": 14, "O_O_bonds": 0}, "structure_from_the_learned_potentials": {"cell_angstrom": [10.5, 10.5, 30.0], "elements": "O O O Si O Si Si Si O O O O O O Si O Si Si O O O O O O Si O Si O O Si Si Si O Si O O O Si Si O O O O O O O O Si O O O Si O Si O O O O O O Si O Si O Si O Si O Si O Si O O O O O O O Hf O O O O O O Hf Hf Hf O Hf O Hf O O Hf O O O O O O O O O O Hf O O Hf O O O O Hf O Hf Hf O O O O Hf O Hf O O Hf O O O Hf Hf O O Hf Hf Hf Hf O Hf Hf O O Hf O O O Nb O O Sn O O O O O Nb O O O O Sn O Sn O Nb Sn Nb O O", "tags": "10100011111111100111100011000101010111110011101110101110000000100111000011211211212212221111122212121121122211221111222221211221111121222221222111111111111111111111111111", "positions_angstrom": [[7.855, 6.832, 14.039], [4.009, 0.845, 5.975], [0.075, 2.878, 10.152], [4.506, 9.771, 6.09], [3.148, 3.468, 6.442], [2.521, 4.906, 7.038], [4.491, 6.098, 9.4], [9.101, 3.009, 9.464], [7.301, 9.002, 12.108], [1.254, 5.183, 10.775], [9.84, 2.365, 12.569], [1.034, 7.825, 10.257], [2.758, 3.181, 9.962], [8.346, 4.22, 20.73], [5.797, 9.559, 11.719], [4.399, 2.02, 8.335], [7.486, 9.611, 6.281], [3.873, 1.995, 9.911], [1.714, 3.022, 12.31], [5.454, 0.505, 12.454], [9.44, 7.443, 12.169], [7.993, 0.663, 6.14], [10.472, 0.589, 6.524], [8.596, 8.468, 5.867], [8.851, 8.847, 11.644], [7.37, 5.762, 11.728], [9.773, 7.464, 6.423], [3.448, 8.718, 5.378], [9.188, 4.302, 8.552], [1.415, 3.565, 10.78], [3.411, 1.947, 7.037], [6.173, 1.865, 11.839], [0.634, 7.739, 5.533], [0.474, 0.839, 17.926], [2.069, 1.305, 7.696], [2.454, 6.794, 15.446], [1.459, 4.721, 14.301], [8.594, 6.182, 12.746], [1.885, 6.663, 11.056], [6.235, 3.432, 12.352], [2.666, 6.396, 6.33], [0.243, 10.16, 8.92], [9.649, 10.168, 12.132], [3.179, 0.882, 10.946], [1.495, 10.364, 13.71], [9.349, 5.873, 6.35], [5.729, 9.736, 10.104], [1.536, 6.343, 14.195], [3.419, 6.716, 10.466], [8.902, 1.745, 8.418], [5.373, 2.161, 10.483], [9.834, 4.478, 7.064], [5.502, 4.999, 10.1], [8.949, 1.042, 12.684], [7.826, 3.473, 10.364], [1.863, 9.152, 7.219], [10.144, 7.732, 8.0], [6.03, 9.548, 5.508], [9.42, 3.087, 6.258], [0.948, 4.583, 7.212], [9.185, 1.55, 6.818], [3.348, 5.159, 8.396], [6.704, 4.425, 11.082], [7.209, 9.273, 7.844], [2.166, 7.961, 6.104], [8.988, 8.73, 10.054], [10.424, 8.598, 9.324], [3.774, 1.69, 14.385], [1.078, 0.036, 7.58], [4.611, 9.432, 7.687], [5.838, 8.989, 8.642], [5.655, 7.423, 9.03], [8.333, 0.81, 20.367], [4.925, 8.389, 12.446], [1.666, 4.284, 24.569], [3.262, 3.904, 20.017], [0.433, 9.953, 18.827], [4.105, 0.774, 24.619], [1.722, 9.732, 20.515], [4.625, 10.477, 17.128], [1.702, 2.537, 22.612], [0.249, 7.307, 17.373], [1.665, 0.784, 24.566], [6.918, 7.778, 24.57], [0.629, 0.831, 21.079], [5.543, 4.278, 23.096], [0.295, 4.28, 23.094], [8.211, 6.027, 24.194], [0.875, 4.747, 17.884], [0.07, 0.275, 15.076], [6.424, 9.072, 15.054], [2.253, 5.973, 17.273], [0.54, 8.107, 20.723], [4.108, 4.276, 24.62], [5.543, 0.776, 23.097], [9.356, 0.779, 24.622], [8.248, 7.978, 20.491], [1.704, 9.528, 22.612], [9.081, 6.071, 19.221], [9.359, 4.278, 24.619], [0.952, 2.156, 14.836], [3.003, 6.859, 18.817], [9.674, 2.531, 22.804], [9.162, 3.462, 15.392], [0.49, 4.078, 20.874], [8.209, 9.526, 24.195], [9.679, 9.532, 22.806], [4.426, 2.526, 22.806], [7.255, 9.723, 20.612], [3.691, 2.263, 17.98], [6.953, 6.029, 22.61], [9.677, 6.029, 22.8], [8.393, 8.719, 17.719], [7.296, 2.52, 20.532], [5.722, 7.593, 20.888], [9.965, 4.278, 19.19], [8.208, 2.528, 24.196], [4.428, 9.525, 22.804], [6.954, 9.523, 22.613], [6.918, 4.28, 24.566], [1.667, 7.777, 24.563], [6.621, 9.54, 16.898], [1.704, 6.025, 22.607], [9.779, 8.019, 19.082], [8.814, 0.875, 14.277], [4.428, 6.026, 22.803], [0.292, 0.782, 23.096], [7.98, 6.272, 16.566], [3.509, 9.322, 19.564], [5.798, 4.249, 20.851], [4.59, 0.651, 19.175], [1.771, 2.521, 20.544], [9.359, 7.777, 24.616], [9.524, 9.098, 15.356], [0.295, 7.778, 23.091], [5.546, 7.776, 23.096], [2.959, 6.026, 24.192], [2.958, 2.528, 24.195], [4.108, 7.776, 24.62], [7.315, 5.981, 20.496], [2.959, 9.525, 24.194], [6.951, 2.527, 22.613], [6.915, 0.777, 24.566], [4.71, 7.769, 19.139], [9.528, 4.929, 13.002], [6.058, 9.614, 18.997], [0.735, 2.172, 18.811], [8.025, 2.602, 16.685], [7.669, 1.26, 11.729], [6.598, 3.81, 16.642], [6.017, 5.785, 16.653], [1.644, 0.448, 16.779], [1.905, 6.865, 12.69], [9.754, 1.091, 16.905], [5.875, 2.396, 19.066], [8.513, 3.01, 18.483], [4.734, 3.977, 18.998], [5.247, 6.059, 14.849], [5.526, 7.71, 17.298], [3.079, 1.019, 20.424], [0.018, 6.74, 14.688], [3.41, 1.295, 16.25], [7.112, 1.011, 16.661], [5.997, 7.574, 13.901], [5.772, 0.74, 20.988], [0.001, 3.51, 13.979], [2.551, 1.255, 12.846], [9.374, 7.394, 16.017], [4.106, 4.904, 17.351], [5.978, 5.696, 18.867]]}, "structure_after_r2SCAN": {"cell_angstrom": [10.5, 10.5, 30.0], "elements": "O O O Si O Si Si Si O O O O O O Si O Si Si O O O O O O Si O Si O O Si Si Si O Si O O O Si Si O O O O O O O O Si O O O Si O Si O O O O O O Si O Si O Si O Si O Si O Si O O O O O O O Hf O O O O O O Hf Hf Hf O Hf O Hf O O Hf O O O O O O O O O O Hf O O Hf O O O O Hf O Hf Hf O O O O Hf O Hf O O Hf O O O Hf Hf O O Hf Hf Hf Hf O Hf Hf O O Hf O O O Nb O O Sn O O O O O Nb O O O O Sn O Sn O Nb Sn Nb O O", "tags": "10100011111111100111100011000101010111110011101110101110000000100111000011211211212212221111122212121121122211221111222221211221111121222221222111111111111111111111111111", "positions_angstrom": [[7.836, 6.708, 13.891], [4.009, 0.845, 5.975], [-0.067, 2.88, 10.295], [4.506, 9.771, 6.09], [3.148, 3.468, 6.442], [2.521, 4.906, 7.038], [4.468, 6.106, 9.394], [9.041, 3.008, 9.458], [7.207, 8.809, 12.002], [1.198, 5.201, 10.672], [10.045, 1.903, 12.881], [1.014, 7.845, 10.239], [2.623, 3.15, 9.891], [7.974, 3.946, 20.348], [5.75, 9.499, 11.651], [4.399, 2.02, 8.335], [7.486, 9.611, 6.281], [3.772, 1.993, 9.866], [1.695, 3.094, 12.297], [5.516, 0.443, 12.4], [9.422, 7.305, 12.023], [7.993, 0.663, 6.14], [10.472, 0.589, 6.524], [8.596, 8.468, 5.867], [8.786, 8.738, 11.68], [7.381, 5.679, 11.69], [9.773, 7.464, 6.423], [3.448, 8.718, 5.378], [9.188, 4.302, 8.552], [1.33, 3.59, 10.768], [3.411, 1.947, 7.037], [6.125, 1.84, 11.795], [0.634, 7.739, 5.533], [0.142, 0.569, 17.607], [2.069, 1.305, 7.696], [2.242, 7.029, 15.372], [1.456, 4.806, 14.542], [8.677, 6.011, 12.679], [1.848, 6.66, 11.002], [6.252, 3.384, 12.349], [2.666, 6.396, 6.33], [0.243, 10.16, 8.92], [9.383, 10.037, 12.444], [3.077, 0.831, 10.821], [1.429, 10.322, 13.518], [9.349, 5.873, 6.35], [5.728, 9.784, 10.056], [1.396, 6.428, 14.151], [3.376, 6.736, 10.418], [8.902, 1.745, 8.418], [5.219, 2.213, 10.535], [9.834, 4.478, 7.064], [5.434, 5.006, 10.137], [8.705, 1.004, 12.743], [7.699, 3.455, 10.244], [1.863, 9.152, 7.219], [10.144, 7.732, 8.0], [6.03, 9.548, 5.508], [9.42, 3.087, 6.258], [0.948, 4.583, 7.212], [9.185, 1.55, 6.818], [3.348, 5.159, 8.396], [6.646, 4.382, 11.061], [7.209, 9.273, 7.844], [2.166, 7.961, 6.104], [9.012, 8.853, 10.111], [10.404, 8.614, 9.33], [3.767, 1.522, 14.146], [1.078, 0.036, 7.58], [4.611, 9.432, 7.687], [5.838, 8.989, 8.642], [5.655, 7.423, 9.03], [7.957, 0.574, 19.996], [4.817, 8.334, 12.28], [1.308, 4.042, 24.22], [2.898, 3.693, 19.734], [0.049, 9.703, 18.518], [3.747, 0.533, 24.27], [1.366, 9.504, 20.18], [4.246, 10.334, 16.749], [1.343, 2.295, 22.263], [-0.107, 7.061, 17.098], [1.307, 0.542, 24.216], [6.56, 7.536, 24.221], [0.272, 0.589, 20.736], [5.185, 4.036, 22.747], [-0.064, 4.038, 22.744], [7.853, 5.785, 23.844], [0.582, 4.525, 17.566], [-0.142, 0.199, 14.742], [6.342, 8.823, 14.774], [1.995, 5.7, 16.915], [0.19, 7.857, 20.404], [3.75, 4.035, 24.271], [5.184, 0.534, 22.748], [8.997, 0.538, 24.272], [7.864, 7.764, 20.126], [1.345, 9.286, 22.262], [8.749, 5.827, 18.935], [9.0, 4.037, 24.27], [1.218, 2.127, 14.936], [2.733, 6.455, 18.524], [9.316, 2.29, 22.454], [9.252, 3.342, 15.264], [0.119, 3.814, 20.512], [7.851, 9.285, 23.846], [9.321, 9.29, 22.457], [4.068, 2.285, 22.457], [6.873, 9.503, 20.27], [3.275, 2.064, 17.696], [6.595, 5.787, 22.261], [9.319, 5.787, 22.451], [8.077, 8.507, 17.336], [6.914, 2.272, 20.183], [5.353, 7.338, 20.534], [9.624, 4.029, 18.799], [7.85, 2.287, 23.847], [4.069, 9.284, 22.454], [6.596, 9.281, 22.263], [6.559, 4.039, 24.217], [1.309, 7.536, 24.214], [6.213, 9.311, 16.618], [1.346, 5.784, 22.258], [9.434, 7.764, 18.798], [8.242, 0.965, 14.28], [4.07, 5.784, 22.454], [-0.066, 0.54, 22.747], [7.7, 6.1, 16.291], [3.112, 9.064, 19.146], [5.428, 4.027, 20.524], [4.196, 0.427, 18.797], [1.418, 2.285, 20.202], [9.001, 7.535, 24.267], [9.462, 9.032, 15.098], [-0.064, 7.536, 22.742], [5.188, 7.534, 22.747], [2.6, 5.784, 23.843], [2.599, 2.286, 23.846], [3.749, 7.534, 24.271], [6.983, 5.73, 20.153], [2.601, 9.283, 23.845], [6.593, 2.285, 22.264], [6.556, 0.535, 24.217], [4.352, 7.528, 18.796], [9.589, 4.702, 12.832], [5.66, 9.36, 18.669], [0.41, 1.91, 18.471], [7.753, 2.25, 16.244], [7.668, 1.316, 11.574], [6.445, 3.563, 16.047], [5.772, 5.496, 16.32], [1.307, 0.119, 16.486], [1.856, 6.801, 12.627], [9.477, 0.914, 16.551], [5.496, 2.199, 18.712], [8.212, 2.792, 18.015], [4.357, 3.765, 18.699], [5.104, 5.841, 14.467], [5.187, 7.438, 16.958], [2.713, 0.751, 20.084], [-0.191, 6.681, 14.438], [2.958, 1.206, 15.91], [6.787, 0.757, 16.619], [5.932, 7.346, 13.597], [5.404, 0.518, 20.629], [0.111, 3.459, 14.065], [2.465, 1.233, 12.696], [9.048, 7.315, 15.778], [3.862, 4.621, 16.943], [5.701, 5.406, 18.506]]}, "run_times": ["melt and quench of 2 cells with the learned potential PET-MAD, 64 runs (170 atoms): 2,131 to 8,545 s each on 4 vCPUs (AMD EPYC, Intel Xeon).", "r²SCAN relaxation, 128 runs (170 atoms): 104 to 881 s each on 16 vCPUs (AMD EPYC, Intel Xeon).", "HSE06 single point, 3 runs (170 atoms): 659 to 1,040 s each on 16 vCPUs (AMD EPYC, Intel Xeon)."]}